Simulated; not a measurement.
{"formula": "CdGeP2", "space_group": "I-42d", "property": "surface energy and band edges", "of": {"face": "(1 1 0)", "termination": "P, with CdGe at 0.14 Å beneath it as cut"}, "method": {"name": "r²SCAN on a slab, with HSE06 for the band edges that are marked so", "program": "dft", "known_error": "In our tests on ten faces, ionisation energies were on average 0.4 eV off in HSE06 and 0.8 in r²SCAN, and up to 1.1 and 1.7 too low (MgO), and seven faces' affinities 0.3 and 0.4 eV off on average, and up to 0.9 and 1.2; the surface energy is untested."}, "notes": ["The band edges are the crystal's own, and leave out the face's states in the gap.", "The cut breaks 4.5 Cd–P (2.56 Å) and 4.5 Ge–P (2.34 Å) bonds per nm², for the two new faces together.", "The slab is bare and stoichiometric. A learned potential (PET-OMat) chose its cut and starting positions, from which r²SCAN relaxed it, with its middle held. A reconstruction may have been missed.", "The remaining notes are on the crystal's structure and ground state.", "The gap in r²SCAN is typically 20 to 30% too narrow, by our tests."], "values": {"surface_energy_J_per_m2": 0.72, "ionisation_energy_eV": 5.34, "electron_affinity_eV": 4.09, "ionisation_energy_hse06_eV": 5.57, "electron_affinity_hse06_eV": 3.89, "gap_at_face_eV": 0.93, "empty_surface_states_below_conduction_bottom_eV": 0.32, "tensile_surface_stress_averaged_over_directions_N_per_m": 0.8, "outer_atoms_move_out_from_slab_middle_A": {"P": 0.33}}, "measured": ["Measured on CdGeP2 (chalcopyrite, I-42d): electron affinity 3.98 eV."], "structure": {"cell": {"a": 5.76, "c": 10.828}, "sites": [["Cd", "4a", 0, 0, 0], ["Ge", "4b", 0, 0, 0.5], ["P", "8d", 0.2834, 0.25, 0.125]], "relaxed_in": "r²SCAN", "starting_structure": "a measured one from the Crystallography Open Database", "slab": {"atoms": 40, "thickness_A": 20.4, "surface_cell": {"a": 6.77, "b": 6.77, "gamma": 106.1}}}, "ground_state": {"method": "r²SCAN", "program": "dft", "energy_above_hull_meV_per_atom": 0, "magnetic_order": "none"}, "run_times": {"this_property": ["The learned potential PET-OMat, first guess at the structure, which DFT may not use (8 atoms): 7 s on 4 vCPUs (AMD EPYC).", "The learned potential PET-OMat, screening and relaxations of candidate slabs, 3 runs (at most 128 atoms): from 40 s (1 face) to 3.2 min (13 faces) on 16 vCPUs (Intel Xeon), summing to 4.8 min.", "r²SCAN relaxation in a fixed cell, 8 runs (cell with vacuum): from 29 s (24 atoms, 9 k-points, 4 steps) to 37 min (64 atoms, 12 k-points, 6 steps) on 16 vCPUs, summing to 57 min.", "r²SCAN single point, 9 runs: from 12 s (8 atoms, 54 k-points) to 3.3 min (8 atoms, 1,040 k-points) on 4 vCPUs (Intel Xeon), summing to 12 min.", "r²SCAN single point, 19 runs: from 10 s (16 atoms, 105 k-points) to 18 min (64 atoms, 48 k-points, cell with vacuum) on 16 vCPUs, summing to 42 min.", "r²SCAN single point with band energies, 4 runs (cell with vacuum): from 2.3 min (40 atoms, 9 k-points, bands at 20 k-points) to 13 min (64 atoms, 15 k-points, bands at 18 k-points) on 16 vCPUs, summing to 29 min.", "r²SCAN single point with band energies (8 atoms, 75 k-points, bands at 1 k-point): 12 s on 4 vCPUs (Intel Xeon).", "HSE06 single point with band energies (8 atoms, 75 k-points, bands at 3 k-points): 26 s on 16 vCPUs (AMD EPYC).", "HSE06 single point, 4 runs (cell with vacuum): from 6.1 min (24 atoms, 4 k-points) to 3.7 h (48 atoms, 6 k-points) on 16 vCPUs (Intel Xeon), summing to 5.8 h.", "Together these used 130 vCPU-hours.", "These runs were for 6 cuts of its faces together."]}}